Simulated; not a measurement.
{"material": "amorphous Ga₂O₃", "defect": "N in place of O", "method": "These results are calculated by density functional theory, in the hybrid HSE06 unless a key names another functional. The film is modelled by 6 periodic cells, with no surface, which were chosen from 8 for a low energy and a wide gap. First the learned potential PET-MAD-S 1.6 quenched them from the melt at about 50 K/ps, with springs to keep hot anions from pairing. r²SCAN then aged each by keeping whichever of over 100 local disturbances lowered it, and r²SCAN+rVV10 relaxed it to zero stress. Plain r²SCAN then relaxed its atoms once more. Each site is a random O atom of a cell. The film only relaxes about the defect, and isn't melted or annealed with it, so an impurity that was there during growth may be bonded otherwise. Our plane-wave PAW DFT code relaxed each charge at fixed volume and spin, first in r²SCAN (500 eV) from distorted starts and from the neighbouring charges' structures, and then in HSE06 (450 eV) from the best of those, at the k-point (¼, ¼, ¼), with Γ too for the band edges. Spin–orbit coupling and zero-point motion are left out. Charged cells have Kumagai and Oba's correction, and vertical levels that of Gake et al., both in our own code, with the film's dielectric constants from perturbation theory in r²SCAN, at Γ in one to three of its cells.", "known_error": "In our tests, mostly on vacancies, H and main-group guests in oxides and nitrides, a site's thermodynamic level in HSE06 moved by 0.05 eV in VASP at the same structures (root mean square), by 0.2 in a cell four times as large, and by 0.2 with 60% more starts, which moved a mean of six sites by 0.1. Most hardly moved, and a few by 1 eV or more. Those starts moved HSE06's vertical levels by 0.4 eV, and formation energies in both HSE06 and r²SCAN by 0.2, apart from two sites in Si₃N₄. Where we compared them, HSE06's gaps of such cells lay from about 1.5 eV under measured ones (SiO₂ and AlN) to about 1 over (Nb₂O₅), so whether a level near an edge is in a real film's gap isn't settled.", "check_against_measurements": "In HSE06, eleven vertical levels in amorphous oxides were 0.9 eV from measured absorption, photoemission and detrapping energies (root mean square), which misses our bar of 0.6, though an absorption also has the attraction that these leave out. The error in a change was 1.2 eV, against 2.1 for predicting none. HSE06's thermodynamic levels in two silicate glasses failed against redox potentials in melts: under 80% of pairs were in order, and changes were worse than predicting none. A melt compensates each charge and these cells don't, and the errors follow the defect's charge, by about 1 eV for each unit.", "definitions": "A level is the Fermi level at which two relaxed charges are equal in energy, whatever barrier lies between them. A vertical level keeps the atoms of its first charge, and has no attraction between electron and hole. Each method's edges are its own highest filled and lowest empty levels of the same cell with nothing added. They can be tail states, and they and the film's own traps can lie on the miscoordinated atoms that a fast quench leaves. U is the level at which a charge gains an electron less that at which it loses one. It is given only at sites where every carrier is on or beside the defect, so its mean needn't be the difference of the mean levels. A carrier counts as spread if under about half of it lies in a sphere of 15 atoms' volume. So small a cell can't hold a shallow, hydrogen-like state. A state with no unpaired electron is spin-restricted. Each method has its own state of each charge, which is the lowest that it found, except that one with a spread carrier has to be 0.7 eV lower to count, and one with a carrier trapped elsewhere 0.5 eV. Charges that weren't tried can be lower, as the film itself can trap further carriers. A bond is any contact within 0.45 Å of the covalent radii's sum that no third atom bridges at over 80°. Formation energies have the Fermi level at the method's own valence edge, and exchange atoms with N₂ molecules and O₂ molecules. They leave out what the glass itself gained, where undoing the defect shows a gain. An atom's spin or share is that in its Voronoi cell.", "charges_tried": ["+1", "0", "−1"], "site": "1 of 6", "place_angstrom": [0.67, 5.65, 4.84], "bonds_of_the_O_that_was_there_in_r2scan": "Ga at 1.88, Ga at 1.91, Ga at 1.96 Å", "the_host_cells_atoms_by_number_of_bonds_in_r2scan": {"Ga": {"4": 16, "5": 20, "6": 6}, "O": {"2": 1, "3": 50, "4": 12}}, "structure_before_relaxing_made_from_the_r2scan_host": {"lattice_angstrom": [[11.111, 0.098, 0.059], [0.102, 10.433, 0.263], [0.052, 0.265, 10.515]], "positions_angstrom": {"Ga1": [1.2, 8.9, 10.68], "Ga2": [6.72, 6.31, 1.29], "Ga3": [4.69, 10.46, 4.02], "Ga4": [2.4, 1.36, 5.32], "Ga5": [0.75, 6.71, 3.29], "Ga6": [3.93, 7.1, 3.35], "Ga7": [7.64, 6.76, 4.57], "Ga8": [7.87, 10.58, 6.47], "Ga9": [4.87, 10.24, 7.3], "Ga10": [8.64, 5.41, 9.49], "Ga11": [9.61, 8.95, 4.11], "Ga12": [8.02, 1.93, 9.23], "Ga13": [0.39, 2.63, 6.72], "Ga14": [7.77, 4.08, 3.4], "Ga15": [0.97, 6.97, 7.98], "Ga16": [3.79, 9.96, 0.9], "Ga17": [10.51, 0.43, 1.22], "Ga18": [8.23, 3.24, 6.55], "Ga19": [3.12, 8.26, 6.11], "Ga20": [4.16, 3.68, 3.56], "Ga21": [2.59, 4.76, 1.36], "Ga22": [6.22, 7.37, 7.66], "Ga23": [4.3, 7.14, -0.04], "Ga24": [2.93, 4.66, 9.01], "Ga25": [0.08, 9.61, 6.34], "Ga26": [8.02, 1.29, 3.11], "Ga27": [6.53, 9.09, 2.54], "Ga28": [5.93, 2.19, 5.08], "Ga29": [11.17, 5.56, 0.23], "Ga30": [2.01, 1.66, 2.13], "Ga31": [10.14, 5.52, 5.84], "Ga32": [9.03, 7.78, 7.33], "Ga33": [10.0, 10.26, 9.36], "Ga34": [2.04, 0.91, 8.44], "Ga35": [4.84, 1.81, 9.4], "Ga36": [6.63, 9.51, 9.96], "Ga37": [2.34, 5.07, 5.67], "Ga38": [6.11, 4.3, 9.17], "Ga39": [0.19, 2.93, 9.98], "Ga40": [1.76, 9.59, 3.54], "Ga41": [5.45, 4.99, 6.27], "Ga42": [9.3, 7.79, 1.32], "O43": [8.42, 4.74, 5.06], "O44": [9.87, 1.63, 9.94], "O45": [1.35, 1.06, 3.73], "O46": [4.57, 8.45, 7.22], "O47": [9.44, 6.3, 0.33], "O48": [6.98, 5.29, 10.53], "O49": [6.32, 3.35, 6.48], "O50": [10.19, 9.11, 7.94], "O51": [9.38, 10.47, 2.79], "O52": [3.31, 0.21, 2.27], "O53": [7.96, 6.62, 8.27], "O54": [5.05, 6.97, 1.65], "O55": [0.92, 10.22, 9.39], "O56": [5.86, 0.36, 5.68], "O57": [6.41, 2.52, 10.02], "O58": [6.35, 0.44, 2.95], "O59": [6.27, 6.57, 5.77], "O60": [1.62, 4.32, 10.32], "O61": [8.36, 1.51, 7.41], "O62": [7.78, 8.47, 3.81], "O63": [10.22, 7.58, 2.89], "O64": [8.16, 10.44, 9.82], "O65": [10.25, 4.5, 9.85], "O66": [0.38, 8.89, 4.62], "O67": [3.64, 5.74, 10.38], "O68": [8.52, 2.85, 2.34], "O69": [0.92, 5.52, 1.83], "O70": [4.03, 4.3, 5.38], "O71": [4.33, 3.49, 8.84], "O72": [3.28, 6.74, 5.17], "O73": [3.1, 8.75, 10.64], "O74": [2.18, 5.53, 7.55], "O75": [7.44, 8.9, 7.27], "O76": [5.54, 0.32, 8.58], "O77": [3.28, 0.93, 7.07], "O78": [2.23, 7.81, 2.95], "O79": [1.09, 9.78, 1.73], "O80": [7.93, 3.86, 8.5], "O81": [5.6, 9.77, 0.94], "O82": [10.49, 6.39, 7.51], "O83": [9.42, 10.05, 5.62], "O84": [0.97, 7.19, 9.83], "O85": [3.13, 3.08, 2.04], "O86": [3.21, 1.14, 9.99], "O87": [0.48, 1.89, 1.13], "O88": [9.24, 7.21, 5.5], "O89": [3.11, 9.82, 5.07], "O90": [5.81, 7.92, 9.49], "O91": [5.99, 3.47, 3.66], "O92": [4.11, 1.82, 4.41], "O93": [7.49, 8.07, 1.14], "O94": [7.46, 5.83, 2.9], "O95": [3.5, 5.32, 2.93], "O96": [1.15, 2.55, 8.43], "O97": [0.75, 0.82, 6.42], "O98": [10.28, 9.09, 0.47], "O99": [5.37, 5.64, 8.01], "O100": [1.76, 3.19, 5.65], "O101": [7.83, 1.84, 4.92], "O102": [1.56, 8.43, 7.06], "O103": [5.03, 8.63, 3.61], "O104": [10.06, 3.75, 6.6], "N105": [0.67, 5.65, 4.84]}}, "gap_in_hse06_ev": 3.86, "gap_in_r2scan_ev": 2.68, "levels": [{"charges": "+1/0", "above_valence_edge_in_hse06_ev": 0.94, "below_conduction_edge_in_hse06_ev": 2.93, "above_valence_edge_in_r2scan_ev": -0.07}, {"charges": "0/−1", "above_valence_edge_in_hse06_ev": 2.37, "below_conduction_edge_in_hse06_ev": 1.5, "above_valence_edge_in_r2scan_ev": 1.57}], "vertical_levels": [{"from_charge": "0", "to_charge": "−1", "above_valence_edge_in_hse06_ev": 3.51, "below_conduction_edge_in_hse06_ev": 0.35}, {"from_charge": "−1", "to_charge": "0", "above_valence_edge_in_hse06_ev": 1.25, "below_conduction_edge_in_hse06_ev": 2.62}], "u_by_charge_in_hse06_ev": {"0": 1.43}, "states_in_hse06": [{"charge": "+1", "unpaired_electrons": 0, "carriers": "on or beside the defect", "lowest_of_the_charges_tried_at_fermi_levels": "below 0.94 eV", "formation_energy_in_hse06_ev": 3.34, "formation_energy_in_r2scan_ev": 4.28, "correction_included_in_hse06_ev": 0.13, "bonds_of_the_added_N": "O at 1.51, Ga at 1.93, Ga at 2.01, Ga at 2.01 Å", "new_bonds_between_anions": ["O82–N105 at 1.51 Å"], "other_minima": [{"uncorrected_energy_over_this_in_hse06_ev": 0.22, "unpaired_electrons": 2, "carriers": "some trapped elsewhere in the film"}], "unpaired_electrons_tried_in_either_method": [0, 2], "starts": {"HSE06": 2, "r²SCAN": 12}, "largest_force_ev_per_angstrom": 0.026, "relaxed_positions_of_atoms_that_moved_over_0.15_angstrom": {"Ga5": [0.75, 6.83, 3.42], "Ga7": [7.48, 6.93, 4.52], "Ga15": [1.2, 7.03, 7.91], "Ga31": [9.95, 5.3, 5.6], "Ga32": [8.93, 7.94, 7.13], "O43": [8.44, 4.36, 5.02], "O47": [9.45, 6.2, 0.46], "O50": [10.31, 8.88, 7.96], "O53": [8.2, 6.64, 8.22], "O65": [10.32, 4.57, 9.72], "O74": [2.3, 5.52, 7.65], "O82": [11.29, 6.7, 6.43], "O83": [9.39, 9.75, 5.77], "O88": [9.03, 6.95, 5.53], "O101": [7.8, 1.63, 4.83], "O102": [1.75, 8.61, 7.16], "O104": [10.06, 3.84, 6.79], "N105": [0.62, 5.82, 5.15]}}, {"charge": "0", "unpaired_electrons": 1, "carriers": "on or beside the defect", "lowest_of_the_charges_tried_at_fermi_levels": "above 0.94 eV and below 2.37 eV", "formation_energy_in_hse06_ev": 4.28, "formation_energy_in_r2scan_ev": 4.2, "bonds_of_the_added_N": "Ga at 1.93, Ga at 1.95, Ga at 1.98 Å", "atoms_with_most_spin": [{"atom": "N105", "spin": 0.93}], "unpaired_electrons_tried_in_either_method": [1], "starts": {"HSE06": 1, "r²SCAN": 13}, "largest_force_ev_per_angstrom": 0.026}, {"charge": "−1", "unpaired_electrons": 0, "lowest_of_the_charges_tried_at_fermi_levels": "above 2.37 eV", "formation_energy_in_hse06_ev": 6.65, "formation_energy_in_r2scan_ev": 5.77, "correction_included_in_hse06_ev": 0.17, "bonds_of_the_added_N": "Ga at 1.83, Ga at 1.85, Ga at 1.86 Å", "unpaired_electrons_tried_in_either_method": [0], "starts": {"HSE06": 1, "r²SCAN": 7}, "largest_force_ev_per_angstrom": 0.023}]}